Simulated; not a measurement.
{"formula": "Cs2OsOCl5", "space_group": "I4mm", "property": "a calculation that gave no result", "of": {"calculation": "magnetocrystalline anisotropy", "settings": {"functional": "r2SCAN", "self-consistent": false}}, "method": {"name": "magnetocrystalline anisotropy, for the crystal as relaxed in r²SCAN+rVV10", "program": "dft"}, "notes": ["The remaining notes are on the crystal's structure and ground state.", "Without a U, the gap in r²SCAN+rVV10 of a compound with moments on an open d shell can be several times too narrow.", "The magnetic orders were compared without spin–orbit coupling, which is strong on Os, and can change which is lowest.", "r²SCAN+rVV10 can choose the wrong magnetic order, or give one to a crystal that really has none."], "structure": {"cell": {"a": 6.926, "c": 10.507}, "sites": [["Cs", "4b", 0, 0.5, 0], ["Os", "2a", 0, 0, 0.2395], ["O", "2a", 0, 0, 0.0684], ["Cl", "2a", 0, 0, 0.4743], ["Cl", "8c", 0.2392, 0.2392, 0.2478]], "relaxed_in": "r²SCAN+rVV10", "starting_structure": "a calculated one from the Alexandria database"}, "ground_state": {"method": "r²SCAN+rVV10", "program": "dft", "energy_above_hull_meV_per_atom": 37, "magnetic_order": "antiferromagnetic"}, "notes_on_the_results": {"notes": ["The anisotropy is not settled, since the spins' response to spin–orbit coupling could not be solved in second variation. Self-consistent runs, which don't need that response, weren't made."]}, "run_times": {"this_calculation": ["r²SCAN single point with force-theorem magnetic anisotropy, stopped by an error (18 atoms, 32 k-points, spin-polarised): 1.8 min on 16 vCPUs (Intel Xeon).", "r²SCAN single point (18 atoms, 32 k-points, spin-polarised): 1.8 min on 4 vCPUs (AMD EPYC).", "pymatgen, Ewald sums of magnetic dipoles: 1 s on 4 vCPUs (AMD EPYC).", "Together these used 35 vCPU-minutes."]}}